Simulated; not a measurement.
{"formula": "Na3OCl", "space_group": "Pm-3m", "property": "Seebeck coefficient against doping and temperature", "of": {"carriers": "holes"}, "method": {"name": "Boltzmann equation at a constant relaxation time, on HSE06's bands with spin–orbit coupling, as our own script fitted them to its levels and r²SCAN's", "program": "The DFT code and BoltzTraP2 26.3.1", "known_error": "In our only tests with gaps over 1 eV in r²SCAN, on three oxides and TiCoSb, whose gaps reach 2.2 eV, it fell short of all 14 measured coefficients, typically by a third."}, "notes": ["BoltzTraP2 interpolated the bands from 54 k-points that symmetry leaves distinct, and misses further points near the edges by about 1 meV.", "Each mass is that of one parabolic band with as many holes and the same conductivity or Seebeck coefficient.", "While one sign of carrier conducts, the coefficient depends on how the relaxation time changes with energy, and not on its length. The second set of values has scattering in proportion to the density of states, which in doped crystals missed measurements by more, nearly always falling short, and sometimes had the wrong sign.", "Doping only moves the Fermi level in the static crystal's bands, which is crude at 10²¹ per cm³. Phonon drag and polarons are left out, and whether the crystal can be so doped or so heated isn't calculated.", "The remaining notes are on the crystal's structure and ground state.", "The gap in r²SCAN is typically 20 to 30% too narrow, by our tests."], "caution": "Some of these results are doubtful; see the notes after them.", "values": {"net_doping_per_cm3": [1e+18, 1e+19, 1e+20, 1e+21], "seebeck_coefficient_microvolt_per_K": {"300 K": [791, 593, 398, 220], "600 K": [900, 701, 503, 308], "900 K": [934, 735, 537, 339]}, "seebeck_coefficient_with_scattering_by_density_of_states_microvolt_per_K": {"300 K": [683, 485, 291, 123], "600 K": [830, 632, 435, 248], "900 K": [902, 703, 505, 311]}, "conductivity_over_relaxation_time_1e18_per_ohm_m_s": {"300 K": [0.0048, 0.048, 0.48, 4.5], "600 K": [0.0037, 0.037, 0.37, 3.6], "900 K": [0.0032, 0.032, 0.32, 3.1]}, "fermi_level_below_the_valence_band_top_eV": {"300 K": [-0.16, -0.1, -0.04, 0.02], "600 K": [-0.41, -0.29, -0.17, -0.04], "900 K": [-0.67, -0.49, -0.31, -0.13]}, "conductivity_mass_in_electron_masses": {"300 K": [5.9, 5.9, 5.9, 6.3], "600 K": [7.7, 7.7, 7.7, 7.9], "900 K": [8.9, 8.9, 8.9, 9.1]}, "seebeck_mass_in_electron_masses": {"300 K": [10, 10, 10, 11], "600 K": [12, 12, 12, 12], "900 K": [10, 10, 10, 10]}, "highest_power_factor_over_relaxation_time_1e10_W_per_m_K2_s": {"300 K": 22, "600 K": 34, "900 K": 36}, "doping_at_that_power_factor_per_cm3": {"300 K": 1e+21, "600 K": 1e+21, "900 K": 1e+21}, "seebeck_coefficient_at_that_power_factor_microvolt_per_K": {"300 K": 220, "600 K": 308, "900 K": 339}, "gap_of_these_bands_eV": 3.57}, "structure": {"cell": {"a": 4.466}, "sites": [["Na", "3c", 0, 0.5, 0.5], ["O", "1b", 0.5, 0.5, 0.5], ["Cl", "1a", 0, 0, 0]], "relaxed_in": "r²SCAN", "starting_structure": "a measured one from the Crystallography Open Database"}, "ground_state": {"method": "r²SCAN", "program": "dft", "energy_above_hull_meV_per_atom": 7, "magnetic_order": "none"}, "notes_on_the_results": {"notes": ["The holes are so heavy that they may hop rather than move in bands, which the calculation assumes.", "The bands are r²SCAN's, corrected by a fit to HSE06's own levels at 56 k-points. Near the edges the fit misses a point that is left out of it by about 1 meV, on average.", "The bands have a gap of 3.57 eV, against a gap of 2.73 eV in r²SCAN with spin–orbit coupling.", "Within 0.3 eV of their top, the valence bands have maxima at Γ (one valley, shared by 2 bands) and at Γ (one valley, 0.04 eV lower).", "The highest power factor is sought among the dopings of 10¹⁷ to 10²¹ per cm³ that give the coefficient the carriers' own sign, and leave the Fermi level within 0.5 eV of the gap. At 300, 600 and 900 K it is still rising at one of those limits."]}, "run_times": {"this_property": ["r²SCAN+SOC single point with band energies, 4 runs (5 atoms, 5×5×5 k-mesh): from 4 s (bands at 8 k-points) to 7 s (bands at 44 k-points) on 4 vCPUs (AMD EPYC), summing to 23 s.", "Gaussian-process model of a hybrid's correction to the bands, 3 runs: 1 s each on 4 vCPUs (AMD EPYC), summing to 3 s.", "HSE06+SOC single point with band energies, 2 runs (5 atoms, 54 k-points, light settings): 10 s (bands at 20 k-points) and 18 s (bands at 28 k-points) on 16 vCPUs (AMD EPYC).", "BoltzTraP2, band interpolation and Boltzmann transport (5 atoms, 4 bands, 54 irreducible k-points): 4 s on 4 vCPUs (AMD EPYC).", "BoltzTraP2, band interpolation and search for valleys (5 atoms, 4 bands, 54 irreducible k-points): 2 s on 4 vCPUs (AMD EPYC).", "Together these used 9.6 vCPU-minutes."]}}